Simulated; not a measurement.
{"series": "Ions by the loss of Cl from M(CH2SiMe3)Cl3, in the gas", "what_changes": "the central atom, M", "about": "These values are gathered from the members' own records, and the series may have further members that aren't given here. A pair of members is compared in the methods that have both. The methods disagree on it if two put it in opposite orders, each by more than any stated margin, and it's otherwise too close to tell if one is within that margin. Signs are counted likewise. A percentage is null where the mean size is within the margin. Agreement between methods doesn't show that they're right.", "quantities": [{"quantity": "the threshold at 0 K of dissociative attachment, with the electron on what is lost, in eV", "methods_and_checks": ["A threshold is the least energy that an electron has to bring for the parts at rest, with no barrier or resonance calculated, and a negative one means that the step gives out energy. Single points in PySCF, in a triple-zeta basis with diffuse functions (quadruple zeta for CCSD(T)), on ωB97X-D3(BJ) structures, with a shared spin–orbit shift and, unless the value is vertical, zero-point energy. A member may never have been made. Each ion has the lowest form that any start reached. Other isomers weren't searched for, and may lie lower. Thresholds of attachment aren't checked against measurements."], "members": [{"member": "e⁻ + Ti(CH2SiMe3)Cl3 → Ti(CH2SiMe3)Cl2 + Cl⁻", "ωB97M-V": 0.47, "PBE0-D3(BJ)": 0.66, "r²SCAN-D4": 0.94, "B2GP-PLYP-D3(BJ)": 0.87}, {"member": "e⁻ + Zr(CH2SiMe3)Cl3 → Zr(CH2SiMe3)Cl2 + Cl⁻", "ωB97M-V": 1.53, "PBE0-D3(BJ)": 1.56, "r²SCAN-D4": 1.58, "B2GP-PLYP-D3(BJ)": 1.67}, {"member": "e⁻ + Hf(CH2SiMe3)Cl3 → Hf(CH2SiMe3)Cl2 + Cl⁻", "ωB97M-V": 1.82, "PBE0-D3(BJ)": 1.83, "r²SCAN-D4": 1.83, "B2GP-PLYP-D3(BJ)": 1.94}, {"member": "e⁻ + Si(CH2SiMe3)Cl3 → Si(CH2SiMe3)Cl2 + Cl⁻", "ωB97M-V": 1.28, "PBE0-D3(BJ)": 1.14, "r²SCAN-D4": 1.08, "B2GP-PLYP-D3(BJ)": 1.2, "CCSD(T)": 1.26}, {"member": "e⁻ + Ge(CH2SiMe3)Cl3 → Ge(CH2SiMe3)Cl2 + Cl⁻", "ωB97M-V": 0.41, "PBE0-D3(BJ)": 0.41, "r²SCAN-D4": 0.33, "B2GP-PLYP-D3(BJ)": 0.46}, {"member": "e⁻ + Sn(CH2SiMe3)Cl3 → Sn(CH2SiMe3)Cl2 + Cl⁻", "ωB97M-V": 0.19, "PBE0-D3(BJ)": 0.18, "r²SCAN-D4": 0.1, "B2GP-PLYP-D3(BJ)": 0.2}], "agreement": {"margin": 0.05, "all methods": {"on_each_member's_sign": {"agree": 6, "disagree": 0}, "on_each_pair's_order": {"agree": 15, "disagree": 0}}, "PBE0-D3(BJ) against ωB97M-V": {"on_each_member's_sign": {"agree": 6, "disagree": 0}, "on_each_pair's_order": {"agree": 15, "disagree": 0}, "mean_difference": 0.0133, "mean_absolute_difference_as_percent_of_the_mean_size": 6.7, "mean_absolute_difference_in_changes_between_members_as_percent_of_their_mean_size": 14.4}, "r²SCAN-D4 against ωB97M-V": {"on_each_member's_sign": {"agree": 6, "disagree": 0}, "on_each_pair's_order": {"agree": 15, "disagree": 0}, "mean_difference": 0.0267, "mean_absolute_difference_as_percent_of_the_mean_size": 15.8, "mean_absolute_difference_in_changes_between_members_as_percent_of_their_mean_size": 31.3}, "B2GP-PLYP-D3(BJ) against ωB97M-V": {"on_each_member's_sign": {"agree": 6, "disagree": 0}, "on_each_pair's_order": {"agree": 15, "disagree": 0}, "mean_difference": 0.107, "mean_absolute_difference_as_percent_of_the_mean_size": 14.0, "mean_absolute_difference_in_changes_between_members_as_percent_of_their_mean_size": 23.2}}}, {"quantity": "the threshold at 0 K of dissociative ionisation, in eV", "methods_and_checks": ["A threshold is the least energy that an electron has to bring for the parts at rest, with no barrier or resonance calculated, and a negative one means that the step gives out energy. Single points in PySCF, in a triple-zeta basis with diffuse functions (quadruple zeta for CCSD(T)), on ωB97X-D3(BJ) structures, with a shared spin–orbit shift and, unless the value is vertical, zero-point energy. A member may never have been made. Each ion has the lowest form that any start reached. Other isomers weren't searched for, and may lie lower. The check that follows covers only the members that are marked as within it. On 16 measured thresholds of dissociative ionisation (of halomethanes, three hydrides and three carbonyls), ωB97M-V is off by a mean of 0.25 eV (2.1%), which passes the limit of 3% that was set beforehand, as do its trends."], "members": [{"member": "e⁻ + Ti(CH2SiMe3)Cl3 → Ti(CH2SiMe3)Cl2⁺ (rearranged) + Cl + 2 e⁻", "note": "Ti(CH2SiMe3)Cl2⁺ has 1 new Ti–C contact at a bonding distance (2.18 Å). So this value isn't comparable with an intact ion's.", "ωB97M-V": 10.96, "PBE0-D3(BJ)": 10.86, "r²SCAN-D4": 10.94, "B2GP-PLYP-D3(BJ)": 10.91}, {"member": "e⁻ + Zr(CH2SiMe3)Cl3 → Zr(CH2SiMe3)Cl2⁺ (rearranged) + Cl + 2 e⁻", "note": "Zr(CH2SiMe3)Cl2⁺ has 1 new Zr–Si contact at a bonding distance (2.83 Å), 1 new Zr–C contact at a bonding distance (2.31 Å) and 1 new Zr–H contact at a bonding distance (2.36 Å). So this value isn't comparable with an intact ion's.", "ωB97M-V": 11.06, "PBE0-D3(BJ)": 10.95, "r²SCAN-D4": 11.02, "B2GP-PLYP-D3(BJ)": 11.02}, {"member": "e⁻ + Hf(CH2SiMe3)Cl3 → Hf(CH2SiMe3)Cl2⁺ (rearranged) + Cl + 2 e⁻", "note": "Hf(CH2SiMe3)Cl2⁺ has 1 new Hf–Si contact at a bonding distance (2.82 Å), 1 new Hf–C contact at a bonding distance (2.30 Å) and 1 new Hf–H contact at a bonding distance (2.36 Å). So this value isn't comparable with an intact ion's.", "ωB97M-V": 11.13, "PBE0-D3(BJ)": 11.02, "r²SCAN-D4": 11.09, "B2GP-PLYP-D3(BJ)": 11.09}, {"member": "e⁻ + Si(CH2SiMe3)Cl3 → Si(CH2SiMe3)Cl2⁺ + Cl + 2 e⁻", "ωB97M-V": 11.44, "PBE0-D3(BJ)": 11.39, "r²SCAN-D4": 11.41, "B2GP-PLYP-D3(BJ)": 11.39, "CCSD(T)": 11.5}, {"member": "e⁻ + Ge(CH2SiMe3)Cl3 → Ge(CH2SiMe3)Cl2⁺ + Cl + 2 e⁻", "ωB97M-V": 11.13, "PBE0-D3(BJ)": 11.07, "r²SCAN-D4": 11.11, "B2GP-PLYP-D3(BJ)": 11.1}, {"member": "e⁻ + Sn(CH2SiMe3)Cl3 → Sn(CH2SiMe3)Cl2⁺ + Cl + 2 e⁻", "ωB97M-V": 11.08, "PBE0-D3(BJ)": 11.0, "r²SCAN-D4": 11.05, "B2GP-PLYP-D3(BJ)": 11.03}], "agreement": {"margin": 0.05, "all methods": {"on_each_member's_sign": {"agree": 6, "disagree": 0}, "on_each_pair's_order": {"agree": 11, "disagree": 0, "too_close_to_tell": 4}}, "PBE0-D3(BJ) against ωB97M-V": {"on_each_member's_sign": {"agree": 6, "disagree": 0}, "on_each_pair's_order": {"agree": 11, "disagree": 0, "too_close_to_tell": 4}, "mean_difference": -0.085, "mean_absolute_difference_as_percent_of_the_mean_size": 0.8, "mean_absolute_difference_in_changes_between_members_as_percent_of_their_mean_size": 17.7}, "r²SCAN-D4 against ωB97M-V": {"on_each_member's_sign": {"agree": 6, "disagree": 0}, "on_each_pair's_order": {"agree": 11, "disagree": 0, "too_close_to_tell": 4}, "mean_difference": -0.03, "mean_absolute_difference_as_percent_of_the_mean_size": 0.3, "mean_absolute_difference_in_changes_between_members_as_percent_of_their_mean_size": 6.0}, "B2GP-PLYP-D3(BJ) against ωB97M-V": {"on_each_member's_sign": {"agree": 6, "disagree": 0}, "on_each_pair's_order": {"agree": 11, "disagree": 0, "too_close_to_tell": 4}, "mean_difference": -0.0433, "mean_absolute_difference_as_percent_of_the_mean_size": 0.4, "mean_absolute_difference_in_changes_between_members_as_percent_of_their_mean_size": 5.3}}}, {"quantity": "the threshold at 0 K of dissociative attachment, with the electron on what remains, in eV", "methods_and_checks": ["A threshold is the least energy that an electron has to bring for the parts at rest, with no barrier or resonance calculated, and a negative one means that the step gives out energy. Single points in PySCF, in a triple-zeta basis with diffuse functions (quadruple zeta for CCSD(T)), on ωB97X-D3(BJ) structures, with a shared spin–orbit shift and, unless the value is vertical, zero-point energy. A member may never have been made. Each ion has the lowest form that any start reached. Other isomers weren't searched for, and may lie lower. Thresholds of attachment aren't checked against measurements."], "members": [{"member": "e⁻ + Ti(CH2SiMe3)Cl3 → Ti(CH2SiMe3)Cl2⁻ + Cl", "ωB97M-V": 2.28, "PBE0-D3(BJ)": 2.53, "r²SCAN-D4": 2.98, "B2GP-PLYP-D3(BJ)": 2.78}, {"member": "e⁻ + Zr(CH2SiMe3)Cl3 → Zr(CH2SiMe3)Cl2⁻ + Cl", "note": "The triplet of Zr(CH2SiMe3)Cl2⁻ lies too close to its singlet to be sure of its spin.", "ωB97M-V": 3.91, "PBE0-D3(BJ)": 4.02, "r²SCAN-D4": 4.05, "B2GP-PLYP-D3(BJ)": 4.04}, {"member": "e⁻ + Hf(CH2SiMe3)Cl3 → Hf(CH2SiMe3)Cl2⁻ + Cl", "ωB97M-V": 4.3, "PBE0-D3(BJ)": 4.38, "r²SCAN-D4": 4.48, "B2GP-PLYP-D3(BJ)": 4.33}, {"member": "e⁻ + Si(CH2SiMe3)Cl3 → Si(CH2SiMe3)Cl2⁻ + Cl", "ωB97M-V": 2.54, "PBE0-D3(BJ)": 2.59, "r²SCAN-D4": 2.64, "B2GP-PLYP-D3(BJ)": 2.56, "CCSD(T)": 2.51}, {"member": "e⁻ + Ge(CH2SiMe3)Cl3 → Ge(CH2SiMe3)Cl2⁻ + Cl", "ωB97M-V": 1.04, "PBE0-D3(BJ)": 1.14, "r²SCAN-D4": 1.12, "B2GP-PLYP-D3(BJ)": 1.1}, {"member": "e⁻ + Sn(CH2SiMe3)Cl3 → Sn(CH2SiMe3)Cl2⁻ + Cl", "ωB97M-V": 0.59, "PBE0-D3(BJ)": 0.64, "r²SCAN-D4": 0.63, "B2GP-PLYP-D3(BJ)": 0.53}], "agreement": {"margin": 0.05, "all methods": {"on_each_member's_sign": {"agree": 6, "disagree": 0}, "on_each_pair's_order": {"agree": 14, "disagree": 1}}, "PBE0-D3(BJ) against ωB97M-V": {"on_each_member's_sign": {"agree": 6, "disagree": 0}, "on_each_pair's_order": {"agree": 15, "disagree": 0}, "mean_difference": 0.107, "mean_absolute_difference_as_percent_of_the_mean_size": 4.4, "mean_absolute_difference_in_changes_between_members_as_percent_of_their_mean_size": 4.4}, "r²SCAN-D4 against ωB97M-V": {"on_each_member's_sign": {"agree": 6, "disagree": 0}, "on_each_pair's_order": {"agree": 14, "disagree": 1}, "mean_difference": 0.207, "mean_absolute_difference_as_percent_of_the_mean_size": 8.5, "mean_absolute_difference_in_changes_between_members_as_percent_of_their_mean_size": 13.3}, "B2GP-PLYP-D3(BJ) against ωB97M-V": {"on_each_member's_sign": {"agree": 6, "disagree": 0}, "on_each_pair's_order": {"agree": 14, "disagree": 1}, "mean_difference": 0.113, "mean_absolute_difference_as_percent_of_the_mean_size": 5.5, "mean_absolute_difference_in_changes_between_members_as_percent_of_their_mean_size": 11.5}}}]}